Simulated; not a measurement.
{"molecule": "MoClBr2", "what": "The cross section and rate for the ionisation of dibromochloromolybdenum by electrons, with its polarisability, in the gas", "formula": "Br2ClMo", "about": "Each species is calculated as one molecule in vacuum, in its lowest form found. Molecules are chosen to fill series, and some have never been made.", "series": ["The ions of MClBr2, in the gas", "The ions of MoBr2X, in the gas", "The ions of MoClX2, in the gas", "The ions of MoClₙBr2, in the gas", "The ions of MoCl₃₋ₙBrₙ, in the gas", "The ions of MoClBrₙ, in the gas"], "method": {"structure": "The lowest form found of the neutral, a quartet, from starts that the learned potential OrbMol-v2 proposed. It was relaxed in ωB97X-D3(BJ), in PySCF.", "cross_section": "The binary-encounter-Bethe (BEB) model of Kim and Rudd (Phys. Rev. A 50, 3954), a formula with no fitted constant, on the binding and kinetic energies of Hartree–Fock orbitals from PySCF 2.15.1. Those are in def2-TZVP. The level with the largest share (74%) of the orbital that ωB97X-D3(BJ)'s ion lacks is moved to ωB97M-V's vertical ionisation energy, as is any that lies above that, and the others keep Hartree–Fock's energies, which are often too deep. The rates depend strongly on those levels, so they're rougher than the peak. It's the total over all the ions that a collision gives, but leaves out excitation followed by autoionisation. Orbitals of like energies are listed together. Atoms beyond Ne have that basis uncontracted, and SBKJC core potentials, after Huo and Kim (Chem. Phys. Lett. 319, 576). Ionisation from those cores is left out.", "on_G₀W₀'s_levels": "The same sum, on ωB97X-D3(BJ)'s orbitals in that basis, with their binding energies from PySCF's G₀W₀ (density-fitted, by analytic continuation), and with no level moved. Each estimates a band of the photoelectron spectrum, without spin–orbit coupling, though beyond about 20 eV a real band often breaks up into satellites. Levels that DFT puts deeper than 40 eV only keep DFT's energies, and are marked so. A level's make-up is Löwdin's, in the free atoms' orbitals. Each spin has levels of its own, which only roughly stand for the ion's multiplets.", "dipole_and_polarisability": "ωB97M-V without its VV10 term, in PySCF, with all electrons in x2c-TZVPPall and diffuse functions. The polarisability is the electronic part alone, from the dipole in small static fields."}, "checks_against_measurements": ["On 1 measured peak cross section of a transition metal's compound, BEB on Hartree–Fock's levels is off by 0.30 Å² (2.0%), but that is too few to judge. BEB on G₀W₀'s levels is off by 9.7%.", "The rates, and the cross sections away from the peak, aren't checked.", "On 23 measured first photoelectron bands of transition metals' compounds (mostly closed shells), G₀W₀ is off by a mean of 0.25 eV (2.6%) and at most 0.7 eV, which passes the limit of 5% that was set beforehand. Their deeper levels aren't checked.", "On 16 measured polarisabilities (of hydrides, halides, three metallocenes and OsO4), ωB97M-V is off by a mean of 0.31 Å³ (3.6%), which passes the limit of 6% that was set beforehand, as do its trends. It had no case like this one, so this counts as unchecked."], "vertical_ionisation_energy_eV": {"ωB97M-V": 9.1, "PBE0-D3(BJ)": 8.92, "r²SCAN-D4": 8.64, "B2GP-PLYP-D3(BJ)": 8.73, "CCSD(T)": 8.85}, "Hartree–Fock_orbitals_[binding_eV,kinetic_eV,electrons]": [[10.8, 32.9, 1, "moved to the ionisation energy"], [11.1, 36.6, 1], [11.5, 18.6, 1], [11.9, 18.0, 2], [11.9, 38.3, 1], [12.2, 18.0, 2], [12.4, 17.7, 1], [12.9, 22.5, 3], [13.2, 22.6, 1], [13.8, 22.5, 2], [14.2, 25.6, 1], [14.3, 29.9, 1], [14.8, 25.7, 1], [14.8, 42.6, 1], [15.2, 31.0, 1], [15.3, 38.9, 1], [28.2, 14.4, 4], [29.7, 15.8, 2], [48.6, 51.6, 1], [51.0, 50.2, 2], [55.4, 50.0, 2], [56.8, 49.7, 1], [82.3, 33.2, 1], [86.6, 32.6, 1]], "BEB_cross_section_Å²": {"10 eV": 0.0729, "12 eV": 0.326, "15 eV": 2.26, "20 eV": 6.15, "30 eV": 10.8, "50 eV": 14.1, "70 eV": 14.6, "100 eV": 14.0, "200 eV": 10.8, "500 eV": 6.22, "1000 eV": 3.74}, "its_peak": {"eV": 68, "Å²": 14.6}, "BEB_rate_coefficient_for_Maxwellian_electrons_m³_per_s": {"kT = 2 eV": {"value": 3.4e-16, "with_the_methods'_highest_and_lowest_ionisation_energies": [3.4e-16, 3.7e-16]}, "kT = 3 eV": {"value": 3e-15, "with_the_methods'_highest_and_lowest_ionisation_energies": [3e-15, 3.2e-15]}, "kT = 5 eV": {"value": 2.1e-14, "with_the_methods'_highest_and_lowest_ionisation_energies": [2.1e-14, 2.1e-14]}, "kT = 10 eV": {"value": 1.1e-13, "with_the_methods'_highest_and_lowest_ionisation_energies": [1.1e-13, 1.1e-13]}}, "on_G₀W₀'s_levels": {"G₀W₀_levels_[binding_eV,kinetic_eV,electrons,make-up]": [[9.1, 45.1, 2, "52% Mo 4d, 34% Br 4p"], [9.7, 43.7, 1, "73% Mo 4d"], [11.1, 19.2, 2, "90% Br 4p"], [11.4, 18.3, 2, "91% Br 4p"], [11.7, 19.0, 3, "83% Br 4p"], [12.1, 22.5, 1, "52% Br 4p, 45% Cl 3p"], [12.2, 22.9, 2, "70% Cl 3p, 23% Br 4p"], [12.3, 30.4, 1, "51% Br 4p, 49% Mo 4d"], [12.8, 22.9, 1, "75% Br 4p"], [12.9, 24.9, 1, "37% Cl 3p, 35% Br 4p"], [13.0, 29.7, 1, "58% Cl 3p, 37% Mo 4d"], [13.2, 26.5, 2, "52% Br 4p, 29% Mo 4d"], [13.8, 27.6, 2, "70% Cl 3p"], [24.2, 14.7, 4, "90% Br 4s"], [25.0, 15.7, 2, "86% Cl 3s"], [44.8, 51.1, 1, "100% Mo 4p", "DFT's"], [46.4, 50.0, 2, "98% Mo 4p", "DFT's"], [48.3, 50.1, 3, "99% Mo 4p", "DFT's"], [73.3, 33.3, 1, "98% Mo 4s", "DFT's"], [75.3, 33.1, 1, "98% Mo 4s", "DFT's"]], "BEB_cross_section_Å²": {"10 eV": 0.129, "12 eV": 0.776, "15 eV": 3.62, "20 eV": 8.0, "30 eV": 13.1, "50 eV": 16.6, "70 eV": 17.0, "100 eV": 16.1, "200 eV": 12.3, "500 eV": 6.99, "1000 eV": 4.18}, "its_peak": {"eV": 64, "Å²": 17.0}, "BEB_rate_coefficient_for_Maxwellian_electrons_m³_per_s": {"kT = 2 eV": 5.5e-16, "kT = 3 eV": 4.5e-15, "kT = 5 eV": 2.8e-14, "kT = 10 eV": 1.4e-13}, "agreement": "Its first level, at 9.08 eV, is 1% below ωB97M-V's vertical ionisation energy without its spin–orbit shift. Its peak is 16% above that on Hartree–Fock's levels, and its rate at kT = 3 eV is 48% above theirs."}, "in_ωB97M-V": {"dipole_moment_D": 0.1, "mean_polarisability_Å³": 14.9}, "atoms_in_ωB97X-D3(BJ)_Å": "Mo 0.000 0.000 0.000; Cl 0.508 -2.172 0.120; Br -2.148 0.688 -0.745; Br 1.606 1.639 0.613", "run_times": ["ωB97X-D3(BJ) relaxations of a neutral species, with its vibrations, and its single points in four functionals and with spin–orbit coupling, and its ions at that structure, its Hartree–Fock orbitals and its dipole in small fields, in PySCF (4 atoms): 1,827 s on 4 vCPUs (AMD EPYC).", "ωB97X-D3(BJ) single points of a neutral and its cation, with the neutral's Hartree–Fock orbitals and G0W0 levels, in PySCF (4 atoms): 243 s on 4 vCPUs (Intel Xeon)."]}